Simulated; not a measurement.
{"formula": "K2YbMoO4(PO4)", "space_group": "Ibca", "property": "orbital make-up of the electronic states", "method": {"name": "r²SCAN, with Löwdin's projections of the states", "program": "our DFT code", "known_error": "In our tests on 61 crystals, our DFT code and VASP agreed within 0.05 eV on a centre and 1 point on a share nine times in ten, but another choice of orbitals often changes a share by 10 to 60% of itself, and typically moves a centre by 0.1 eV, or by 0.3 for an early metal's d and 0.7 for a metal's p."}, "notes": ["Our DFT code projects the states on free atoms' orbitals, made orthogonal by Löwdin's method, and our own script averages over energy, so counts and shares are approximate.", "A shell's centre is the mean energy of the middle 80% of its filled states, over all its element's atoms, and its marks are the means around their 10% and 90% points. Its count includes its share of the bonds, so a formally empty shell has one too.", "What a shell has below the lowest energy that is counted, as in the 2s bands of N, O and F, is left out, so its count can be short.", "Energies are from the valence-band top, and states are counted down to −12 eV, or −17 for K 3p. A shell may have gaps between its marks, so its centre is a mean and needn't be a level. Weight in a distant band can pull a mark far out, and the centre too.", "The shares of the highest filled and the lowest empty state are means over any states that are degenerate with them. Those within 0.3 eV can differ, since a flatter band nearby can outweigh that state.", "The rest of the states lies in shells that aren't named, such as most elements' outer s, or in no orbital, as between the atoms. Most metals' empty p shells aren't projected on, so their neighbours' counts and shares take in part of that weight.", "The d shell of Yb is wide enough to take in part of the neighbours' states, so its weight in the filled states can be too high.", "These states are calculated without spin–orbit coupling, which would split Yb 4f.", "The remaining notes are on the crystal's structure and ground state.", "r²SCAN binds trivalent Yb too weakly, by about 0.6 eV for each Yb atom beyond its usual error, and divalent YbCl₂ by 0.4, in our tests against measurement. It also puts Yb's filled 4f levels too high, which narrows the gap of a compound of divalent Yb or closes it.", "Beside the open 4f shell of trivalent Ce, Eu or Yb, the gap in r²SCAN usually opens at the 4f levels, and was 4 to 8 times too narrow in our tests on five oxides.", "With spin–orbit coupling a gap in r²SCAN is usually too narrow, so it needn't be nearer the real one than the gap without.", "r²SCAN can choose the wrong magnetic order, or give one to a crystal that really has none."], "caution": "The crystal's structure or ground state is in some doubt; see the notes after the results.", "structure": {"cell": {"a": 6.822, "b": 12.049, "c": 19.653}, "sites": [["K", "16f", 0.032, 0.0816, 0.1562], ["Yb", "8d", 0.25, 0.3251, 0], ["Mo", "8e", 0, 0.25, 0.3364], ["P", "8d", 0.25, 0.0696, 0], ["O", "16f", 0.0565, 0.1345, 0.7858], ["O", "16f", 0.0756, 0.151, 0.0081], ["O", "16f", 0.211, 0.221, 0.3873], ["O", "16f", 0.2304, 0.007, 0.5617]], "relaxed_in": "r²SCAN", "starting_structure": "a calculated one from the Materials Project"}, "values": {"filled_shells": {"K 3p": {"electrons_per_atom": 6.0, "centre_eV": -11.32, "lower_mark_eV": -11.4, "upper_mark_eV": -11.2}, "Yb 5d": {"electrons_per_atom": 1.1, "centre_eV": -3.42, "lower_mark_eV": -6.1, "upper_mark_eV": -1.2}, "Yb 4f": {"electrons_per_atom": 13.0, "centre_eV": -1.25, "lower_mark_eV": -2.3, "upper_mark_eV": -0.2}, "Mo 4d": {"electrons_per_atom": 3.4, "centre_eV": -3.92, "lower_mark_eV": -4.4, "upper_mark_eV": -3.4}, "P 3p": {"electrons_per_atom": 1.0, "centre_eV": -4.89, "lower_mark_eV": -5.6, "upper_mark_eV": -3.1}, "O 2p": {"electrons_per_atom": 4.9, "centre_eV": -2.38, "lower_mark_eV": -5.0, "upper_mark_eV": -0.7}}, "shares_within_0.3_eV_of_the_valence_band_top_percent": {"Yb 4f": 73, "O 2p": 25, "the rest": 1}, "shares_within_0.3_eV_of_the_conduction_band_bottom_percent": {"Yb 4f": 93, "O 2p": 6, "the rest": 1}, "shares_of_the_highest_filled_state_percent": {"Yb 4f": 61, "O 2p": 38, "the rest": 1}, "shares_of_the_lowest_empty_state_percent": {"Yb 4f": 94, "O 2p": 5, "the rest": 1}, "other_spins_edge_below_the_valence_band_top_eV": 0.25, "other_spins_edge_above_the_conduction_band_bottom_eV": 3.05, "top_and_bottom_have_opposite_spins": false}, "ground_state": {"method": "r²SCAN", "program": "our DFT code", "energy_above_hull_meV_per_atom": 0, "magnetic_order": "ferromagnetic", "kind_of_order_is_decided_in_this_method": false}, "notes_on_the_results": {"notes": ["The highest energy at which K 3p holds most of the states is −11.18 eV, and the next band begins 3.15 eV above that.", "The remaining notes are on the crystal's structure and ground state.", "The magnetic order is undecided, since the lowest states are too close to rank with confidence.", "The gap depends on the order: in r²SCAN and on the same k-points, another state, with opposed spins and no net moment, has a gap that is 0.06 eV wider.", "The ground state's band edges weren't searched for again with spin–orbit coupling, so its gap with that may be too wide."]}, "run_times": {"this_property": ["Our DFT code, r²SCAN single point with density of states (52 atoms, 5×5×5 k-mesh, 10×10×10 k-mesh for the density of states, spin-polarised): 19 min on 16 vCPUs (AMD EPYC)."]}}